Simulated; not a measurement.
{"formula": "RbNaTl2Cl4", "space_group": "P2/m", "property": "effective masses", "method": {"name": "r²SCAN+rVV10 without spin–orbit coupling or phonons, as the bare bands' conductivity masses, averaged over each edge's carriers at 300 K", "program": "The DFT code and BoltzTraP2 26.3.1", "known_error": "Without spin–orbit coupling, masses in compounds of Tl, Pb, Bi, Po or At can be far off, and in our tests on two lead chalcogenides were about four times the measured ones or more."}, "notes": ["A carrier's mass is the harmonic mean over directions.", "The distance to the next band is the least at one k-point, among the states within 0.1 eV of the edge.", "Spin–orbit coupling on its heavy atoms can change the masses markedly.", "Coordinates of k are in the reciprocal axes of the conventional cell.", "The remaining notes are on the crystal's structure and ground state.", "Without spin–orbit coupling, the gap in r²SCAN+rVV10 of a halide of Tl or Pb is typically about 10% too narrow.", "With spin–orbit coupling a gap in r²SCAN+rVV10 is usually too narrow, so it needn't be nearer the real one than the gap without."], "values": {"electron_mass_mₑ": 0.8, "electron_masses_by_direction_mₑ": {"along b": 0.62, "at 18° from the normal to the bc plane": 0.66, "at 18° from c": 1.7}, "electron_density_of_states_mass_mₑ": 0.86, "effective_density_of_conduction_states_at_300_K_per_cm3": 2e+19, "conduction_bottom_at": "zone-boundary point k = (0.5, 0.5, −0.5)", "distance_to_the_next_conduction_band_eV": 0.61, "hole_mass_mₑ": 2.1, "hole_masses_by_direction_mₑ": {"at 7° from c": 1.3, "along b": 2.8, "at 7° from the normal to the bc plane": 3.2}, "hole_density_of_states_mass_mₑ": 3.3, "effective_density_of_valence_states_at_300_K_per_cm3": 1.5e+20, "valence_top_at": "zone-boundary point k = (0.5, 0.5, 0)", "distance_to_the_next_valence_band_eV": 0.58}, "structure": {"cell": {"a": 7.602, "b": 4.367, "c": 7.745, "beta": 108.84}, "sites": [["Rb", "1a", 0, 0, 0], ["Na", "1e", 0.5, 0.5, 0], ["Tl", "1f", 0, 0.5, 0.5], ["Tl", "1g", 0.5, 0, 0.5], ["Cl", "2m", 0.2746, 0, 0.7726], ["Cl", "2n", 0.2688, 0.5, 0.2358]], "relaxed_in": "r²SCAN+rVV10", "starting_structure": "a calculated one from the Alexandria database"}, "ground_state": {"method": "r²SCAN+rVV10", "program": "dft", "energy_above_hull_meV_per_atom": 58, "magnetic_order": "none"}, "run_times": {"this_property": ["r²SCAN+rVV10 single point with band energies, 5 runs (8 atoms, 36 k-points): from 9 s (bands at 72 k-points) to 20 s (bands at 285 k-points) on 16 vCPUs (Intel Xeon), summing to 63 s.", "BoltzTraP2, band interpolation and Boltzmann transport (8 atoms, 2 bands, 576 irreducible k-points): 4 s on 4 vCPUs (AMD EPYC).", "Together these used 17 vCPU-minutes."]}}